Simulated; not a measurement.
{"formula": "Sr3PN", "space_group": "Pm-3m", "property": "Bader charges", "method": {"name": "r²SCAN+rVV10, with Bader's analysis of the density", "program": "our DFT code", "known_error": "In our tests on over 100 crystals, our DFT code's and VASP's mean charges of an element differed by 0.01 e in the median, and by about 0.3 e at most, in perchlorates, where our DFT code's match a calculation with all the electrons."}, "notes": ["A Bader charge is not an oxidation state: in a salt it's usually smaller, and in an alloy it also counts how the atoms share the space.", "Our own script averages the atoms' charges, and gives any maximum of the density on a bond between two like atoms of a non-metal or metalloid to those atoms."], "caution": "The crystal's structure or ground state is in some doubt; see the notes after the results.", "structure": {"cell": {"a": 5.03}, "sites": [["Sr", "3c", 0, 0.5, 0.5], ["P", "1a", 0, 0, 0], ["N", "1b", 0.5, 0.5, 0.5]], "relaxed_in": "r²SCAN+rVV10", "starting_structure": "a calculated one from the Materials Project"}, "values": {"mean_charges_e": {"Sr": 1.38, "P": -2.11, "N": -2.03}, "mean_basin_volumes_Å3": {"Sr": 20.0, "P": 48.1, "N": 19.1}}, "ground_state": {"method": "r²SCAN+rVV10", "program": "our DFT code", "energy_above_hull_meV_per_atom": 61, "magnetic_order": "none"}, "notes_on_the_results": {"notes": ["The remaining notes are on the crystal's structure and ground state.", "The crystal lies 61 meV per atom above another structure of this formula, one from our own calculations in space group Pnma.", "At its size, the gap in r²SCAN+rVV10 is typically 20 to 40% too narrow, by our tests, and can be under half the real one."]}, "run_times": {"this_property": ["Our DFT code, r²SCAN+rVV10 single point with Bader charges (5 atoms, 500 k-points): 8 s on 4 vCPUs (AMD EPYC)."]}}